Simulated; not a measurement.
{"formula": "Mn2FeB2", "space_group": "P4/mbm", "property": "surface energy and work function", "of": {"face": "(2 0 1)", "termination": "B, with Mn at 0.16 Å beneath it as cut"}, "method": {"name": "r²SCAN on a slab", "program": "dft", "known_error": "In our r²SCAN tests on four faces of Fe and Ni, work functions were 0.25 to 1.0 eV too low, and Fe's mean surface energy matched measurement; other magnets' are untested."}, "notes": ["The slab was started in the crystal's magnetic order, and no other was tried at the face.", "The surface stress is rough: in our test on one face of a metal, it went from 0.8 to 1.9 N/m with the mesh and the thickness.", "The moments are sizes, for each element's outermost atoms, however deep those lie. Each is within a sphere whose radius is about 0.4 of its atom's shortest bond, so a change in that bond at the face changes the value by that alone.", "The slab is bare and stoichiometric. A learned potential (PET-OMat) chose its cut and starting positions, from which r²SCAN relaxed it. A reconstruction may have been missed, and no other thickness was tried.", "The remaining notes are on the crystal's structure and ground state.", "r²SCAN puts the magnetic metals Cr, Fe and Co too low in energy beside many of their compounds, so one that has been made can seem unstable, most of all where that element is among its competing phases.", "r²SCAN can give a metal moments that are too large, or that the real one lacks, and can choose the wrong order."], "structure": {"cell": {"a": 5.484, "c": 2.971}, "sites": [["Mn", "4g", 0.1741, 0.6741, 0], ["Fe", "2b", 0, 0, 0.5], ["B", "4h", 0.383, 0.883, 0.5]], "relaxed_in": "r²SCAN", "starting_structure": "a calculated one from the Alexandria database", "slab": {"atoms": 60, "thickness_A": 12.1, "surface_cell": {"a": 5.48, "b": 8.09, "gamma": 90.0}}}, "values": {"surface_energy_J_per_m2": 2.62, "work_function_eV": 4.64, "tensile_surface_stress_averaged_over_directions_N_per_m": 1.8, "outer_atoms_move_out_from_slab_middle_A": {"B": -0.08}, "moment_within_spheres_of_topmost_atoms_μB": {"Mn": 2.89, "Fe": 2.63}, "their_moment_within_spheres_in_the_crystal_μB": {"Mn": 2.37, "Fe": 2.15}}, "ground_state": {"method": "r²SCAN", "program": "dft", "energy_above_hull_meV_per_atom": 37, "magnetic_order": "ferromagnetic"}, "notes_on_the_results": {"notes": ["The cut breaks 27.1 Mn–B (2.20 Å), 22.6 Mn–Mn (2.70 to 2.97 Å), 18.0 Mn–Fe (2.51 Å) and 9.0 Fe–B (2.20 Å) bonds per nm², for the two new faces together."]}, "run_times": {"this_property": ["The learned potential PET-OMat, first guess at the structure, which DFT may not use (10 atoms): 9 s on 4 vCPUs (AMD EPYC).", "The learned potential PET-OMat, screening and relaxations of candidate slabs, 3 runs (at most 96 atoms): from 53 s (1 face) to 85 s (11 faces) on 16 vCPUs, summing to 3.3 min.", "r²SCAN relaxation in a fixed cell (60 atoms, 35 k-points, spin-polarised, cell with vacuum, 6 steps): 7 s on one H100 GPU.", "r²SCAN single point (60 atoms, 70 k-points, spin-polarised, cell with vacuum): 4.5 min on 16 vCPUs (Intel Xeon).", "r²SCAN single point (10 atoms, 2,310 k-points, spin-polarised): 92 s on 4 vCPUs (Intel Xeon 6975P-C).", "r²SCAN relaxation in a fixed cell, 4 runs (spin-polarised, cell with vacuum): from 49 s (30 atoms, 65 k-points, 6 steps) to 2.6 min (40 atoms, 52 k-points, 4 steps) on 16 vCPUs, summing to 5.8 min.", "r²SCAN single point, 8 runs (spin-polarised): from 24 s (10 atoms, 2,261 k-points) to 4.0 min (60 atoms, 70 k-points, cell with vacuum) on 16 vCPUs, summing to 12 min.", "Together these used 7.0 vCPU-hours and 7 s of an H100.", "These runs were for 5 cuts of its faces together."]}}